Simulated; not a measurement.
{"step": "MoH2(EtCp)2* → MoH(EtCp)2* + H*", "covered_by": "NH*, 16 in the cell, or 9.1 a nm²", "abbreviations": {"EtCp": "ethylcyclopentadienyl, C7H9"}, "face": "Mo(110)", "about": "Part of a network of reactions for the thermal atomic layer deposition of Mo on itself. The slab was cut from the crystal at rev-vdW-DF2's lattice (a = 3.149 Å), and is 6.7 Å thick, with its lowest 50% of atoms held. In rev-vdW-DF2's tests of this slab with Cl, CO and an adatom, a finer k-mesh than the energies' moved an energy of adsorption by up to 0.03 eV (1.5%), a wider cell (where the site was the same) by 0.02 eV (0.8%), and more held layers by 0.02 eV (0.9%), where the percentages are of those energies' mean size. ", "method": "Plane-wave PAW DFT in our DFT code. rev-vdW-DF2 made the structures and vibrations, from starts that learned potentials proposed, and r²SCAN+rVV10, optB88-vdW and RPBE are single points on those structures. optB88-vdW is close kin to rev-vdW-DF2, so their agreement shows little. RPBE has no dispersion, so it binds large fragments too weakly, to the slab and to each other. A star marks what is adsorbed. Energies are electronic, with no zero-point energy unless they say so. PET-MAD ran with D3 dispersion. The slab is Mo100, with its lowest 50 atoms held, in a cell of 1.75 nm² by 27.5 Å, with a dipole correction. Its k-mesh is 2×2 shifted for structures and 3×3 for energies, which are extrapolated from a Gaussian smearing of 0.2 eV. Each energy had a search for lower electronic states. rev-vdW-DF2's also tested for a magnet, and the other methods have spin only where it found one. In a bond or a structure the slab's atoms are marked (s) and the layer's (l), and z is from the slab's highest atom under the layer alone. Atoms count as bonded within 1.22 times the sum of their covalent radii plus 0.1 Å, and hollows of different stacking aren't told apart. Wavenumbers are with the slab held still, so by the reduced mass the stretch of a bond to one of its atoms is too low, by up to about half where that atom is much the lighter. The layer is held still too, so the stretch of a heavy atom's bond to one of its light atoms can be several times too low. The layer's copies are spectators, and whatever the equation names is added to them. Every structure has that same count, which stay whole on the slab but are arranged anew, and its energy is taken against the layer alone, as its own search arranged it, which needn't be the lowest way. What is added can squeeze the spectators into the rest of a small cell, which can cost more than on a wide face at this coverage. Only a metal atom that is added, bare or in a complex, may bond to spectators, and not if one of its ligands is their like. Any other bond to one counts as another species, and so as another step. Whether such a layer would form, or last at a process's temperature, isn't tested here. Each reactant and product is at its lowest found, in a cell of its own with the whole layer. But MoH2(EtCp)2* was sought by landing the free molecule, so a lower form may lie behind a barrier. A path may pass through such a form, and the values still count from the given one.", "the_layer_alone_in_rev-vdW-DF2": {"copies_by_their_bonds": {"N to 3 Mo": 11, "N to 4 Mo": 5}}, "search": "The learned potential PET-MAD began 18 scans and 40 guesses with the bonds half made, tried tops in 64 further arrangements of the spectators, and refined the lowest. Another search began from a low pose of MoH2(EtCp)2* that DFT had relaxed, and DFT also tried pulling that apart. DFT tried only the lowest few paths, and a lower one may exist. Moves between sites, of the spectators too, are taken to be faster than the step.", "known_errors": ["Against 15 barriers of small molecules on Ru, Rh, Ir and NiAl, derived from measurements (three are those of functionals that match molecular beams, one of them RPBE), the mean absolute error was 0.41 eV (46% of the mean size) in rev-vdW-DF2, 0.50 (55%) in r²SCAN+rVV10, 0.35 (39%) in optB88-vdW and 0.16 (18%) in RPBE. On average rev-vdW-DF2 put the 7 from the gas 0.56 eV (77%) too low, the 5 splittings on the surface 0.29 eV (31%) too low and the 3 recombinations 0.28 eV (22%) too high. In rev-vdW-DF2, 29 differences between them of over 0.2 eV (0.87 on average) were 58% off, and 86% had the right sign. So rev-vdW-DF2 missed our pass mark (0.2 eV and 25%, with differences under 50% off and 85% right in sign). RPBE met it. Trends between faces are barely tested. No measured case had a halogen, a precursor or a large ligand, or was on Mo or a silicide.", "In all 26 whole reactions that were checked against tabulated enthalpies (of metal halides, carbonyls and RuO₄), all four methods put the way from the gaseous precursor to the film too far uphill, by a mean 1.6 to 1.9 eV a molecule (47% to 57% of the mean size). Their spread doesn't show this error, and how it's shared among the steps is unknown.", "That check is of clean faces. Among spectators only two values were checked, water's binding among O on Ru and CO's barrier to burning among O on Rh (with 0.44 of a layer, against the measured 0.5), and the mean absolute error was 0.18 eV (20% of the mean size) in rev-vdW-DF2, 0.33 (37%) in r²SCAN+rVV10, 0.18 (21%) in optB88-vdW and 0.27 (30%) in RPBE. These are too few for a pass.", "A lower arrangement may exist. A fragment that is no step's reactant has seldom had such a start.", "Of 161 random states and tops on covered faces, a search twice as long from another seed found one lower by over 0.1 eV for 29 (18%), by 1.12 eV at most, and only a higher one for 25. It found one for 1 of the 2 that had none.", "In 14 random cases with no spin in the narrower cells, VASP's r²SCAN+rVV10 gave the saddles' heights over their two ends within 0.008 eV of this program's on average (1.0% of their mean size), and 0.04 eV at worst."], "outcome": "The top is a saddle that was converged on DFT's forces, with a negative curvature along its mode. DFT relaxations from its two sides gave the structures before and after it. Those could stop at 0.05 eV/Å, so either may be a shelf and no true minimum.", "top_above_the_reactants_eV": {"covered": {"rev-vdW-DF2": 0.34, "r²SCAN+rVV10": 0.37, "optB88-vdW": 0.42}, "clean": {"rev-vdW-DF2": 0.16, "r²SCAN+rVV10": 0.18, "optB88-vdW": 0.16, "RPBE": 0.21}}, "top_above_the_free_molecule_eV": {"covered": {"rev-vdW-DF2": -2.07, "r²SCAN+rVV10": -2.45, "optB88-vdW": -1.86, "RPBE": 1.12, "range": "3.57 eV, 190% of their mean size (0.59 eV without RPBE)", "signs": "differ, but only by RPBE's"}, "clean": {"rev-vdW-DF2": -4.62, "r²SCAN+rVV10": -5.05, "optB88-vdW": -4.43, "RPBE": -1.96}}, "rise_of_the_top_from_the_clean_face_eV": {"rev-vdW-DF2": 2.55, "r²SCAN+rVV10": 2.6, "optB88-vdW": 2.56, "RPBE": 3.08, "range": "0.53 eV, 20% of their mean size (0.05 eV without RPBE)", "signs": "agree"}, "entrance": "PET-MAD pressed the molecule through the layer onto the slab and lifted it off in several ways, and DFT relaxed only the highest point of the lowest one or two, with the height of its centre held and springs that keep its bonds from stretching far, which can raise it. A point whose layer then moved by over 0.8 Å is passed over, so the easiest way in may be lower. It lay 3.6 Å from the slab, and at -0.33 eV against the free molecule in rev-vdW-DF2. So no clear barrier over the gas was seen, but the potential may hide one further in.", "rates": {"about": "By transition-state theory, at kT/h over the highest in free energy of the top and the two sides, with no tunnelling, diffusion or count of equivalent paths. Where two fragments meet, a constant is per site, and is to be multiplied by both coverages. The adsorbate's atoms vibrate harmonically on a rigid slab, with imaginary modes and those under 50 cm⁻¹ raised to that, which understates the entropy of what is loosely bound. They leave out the layer's own vibrations and the entropy of its arrangements. The products apart have no energy here, so no rise to them is counted.", "°C": [200, 300, 400], "forward": {"rev-vdW-DF2_zero_point_change_to_the_top_eV": -0.05, "rev-vdW-DF2_prefactor_over_the_top_at_300_°C_per_s": "5.8e+12", "log10_rate_constant_per_s": {"rev-vdW-DF2": [9.6, 10.2, 10.7], "r²SCAN+rVV10": [9.3, 10.0, 10.4], "optB88-vdW": [8.8, 9.5, 10.1], "RPBE": [11.4, 11.7, 11.9], "range": [2.6, 2.2, 1.8], "range_without_RPBE": [0.8, 0.7, 0.6]}}, "from_the_gas": {"about": "Of an ideal gas that is trapped at every collision, and then either leaves or takes this step, on 15 sites a nm². It assumes a free way to where the path begins, which may be a ready hole in the layer, so the real chance may be orders of magnitude lower.", "collisions_per_site_and_s_at_10_Pa": [4800.0, 4400.0, 4000.0], "log10_chance_per_collision_if_the_way_in_is_free": {"rev-vdW-DF2": [0.0, 0.0, 0.0], "r²SCAN+rVV10": [0.0, 0.0, 0.0], "optB88-vdW": [0.0, 0.0, 0.0], "RPBE": [-16.4, -14.4, -13.0], "range": [16.4, 14.4, 13.0], "range_without_RPBE": [0.0, 0.0, 0.0]}}}, "in_rev-vdW-DF2": {"apart": {"MoH2(EtCp)2*": "Mo to 4 Mo; C to 1 Mo (×3); C to 3 Mo; H to 1 Mo; H to 2 Mo"}, "along_the_path": {"before": {"eV_against_the_top_on_the_structures_mesh": -0.03, "parting_Mo1–H35_Å": 1.88, "bonded": "Mo to 4 Mo; C to 1 Mo (×2); C to 2 Mo (×3); H to 1 Mo; H to 2 Mo"}, "top": {"eV_against_the_top_on_the_structures_mesh": 0.0, "parting_Mo1–H35_Å": 2.15, "bonded": "Mo to 4 Mo; C to 1 Mo (×2); C to 2 Mo (×3); H to 1 Mo; H to 2 Mo"}, "after": {"eV_against_the_top_on_the_structures_mesh": -0.28, "parting_Mo1–H35_Å": 3.02, "bonded": "Mo to 4 Mo; C to 1 Mo (×2); C to 2 Mo (×3); H to 1 Mo; H to 3 Mo"}}, "at_the_top": {"bonds_to_the_slab_Å": {"Mo1–Mo(s)": [2.65, 2.8, 2.93, 3.26], "C9–Mo(s)": [2.2], "C10–Mo(s)": [2.47, 2.54], "C12–Mo(s)": [2.37, 2.47], "C14–Mo(s)": [2.17], "C16–Mo(s)": [2.4, 2.52], "H34–Mo(s)": [1.95], "H35–Mo(s)": [1.87, 2.04]}, "own_bonds_Å": {"C2–C6": 1.54, "C6–C9": 1.51, "C9–C10": 1.46, "C10–C12": 1.49, "Mo1–C14": 2.38, "C12–C14": 1.5, "Mo1–H15": 2.0, "C9–C16": 1.47, "C14–C16": 1.49, "C18–C22": 1.53, "Mo1–C25": 2.38, "C22–C25": 1.5, "Mo1–C26": 2.34, "C25–C26": 1.44, "Mo1–C28": 2.33, "C26–C28": 1.43, "Mo1–C30": 2.36, "C28–C30": 1.44, "Mo1–C32": 2.38, "C25–C32": 1.42, "C30–C32": 1.42, "Mo1–H34": 1.83, "Mo1–H35": 2.15}, "bader_charge_e": -1.61, "bader_charges_e": {"Mo1": 0.83, "C2": 0.03, "C6": 0.07, "C10": -0.26, "C12": -0.27, "C14": -0.33, "C16": -0.26, "C18": 0.03, "C22": 0.07, "C25": -0.12, "C28": -0.14, "C30": -0.14, "C32": -0.12}, "work_function_eV": {"the_layer_alone": 3.08, "with_it": 2.9}, "wavenumbers_cm-1": "516i 46 63 79 83 87 90 108 122 126 145 163 179 206 211 214 219 231 277 289 319 331 344 371 416 421 501 512 568 574 593 637 648 694 742 755 763 768 772 785 805 815 819 823 827 850 889 891 924 928 956 959 1012 1014 1022 1028 1035 1046 1055 1069 1070 1110 1138 1181 1205 1206 1223 1234 1257 1269 1281 1306 1319 1324 1348 1350 1355 1360 1393 1423 1430 1432 1441 1445 1449 1451 1466 2643 2921 2926 2929 2943 2961 2969 2984 2994 2999 3010 3013 3030 3046 3107 3116 3131 3142", "to_the_nearest_spectators_Å": ["H8–H(l) 1.90", "H11–H(l) 1.93", "H29–H(l) 2.15"], "structure_Å": "Mo1 0.00 0.00 2.11; C2 5.08 -1.05 4.61; H3 4.28 -0.31 4.79; H4 4.64 -2.05 4.74; H5 5.84 -0.91 5.39; C6 5.67 -0.88 3.21; H7 6.51 -1.59 3.06; H8 6.09 0.13 3.12; C9 4.64 -1.08 2.13; C10 4.02 -2.39 1.94; H11 4.52 -3.23 2.44; C12 2.54 -2.26 1.95; H13 1.91 -2.93 2.56; C14 2.25 -0.79 2.04; H15 1.73 -0.48 2.99; C16 3.57 -0.10 1.90; H17 3.68 0.87 2.39; C18 0.65 -1.00 6.80; H19 1.37 -1.58 7.40; H20 0.72 0.05 7.11; H21 -0.36 -1.36 7.05; C22 0.93 -1.15 5.30; H23 1.97 -0.82 5.09; H24 0.88 -2.21 5.01; C25 -0.04 -0.36 4.47; C26 0.02 1.06 4.20; H27 0.82 1.73 4.51; C28 -1.18 1.43 3.52; H29 -1.44 2.43 3.20; C30 -1.99 0.25 3.36; H31 -2.96 0.19 2.87; C32 -1.27 -0.83 3.95; H33 -1.60 -1.87 4.00; H34 -0.04 -1.73 1.53; H35 -0.48 1.90 1.23; Mo(s) -1.05 -1.15 -0.03; Mo(s) -1.93 1.39 -0.11; Mo(s) 1.68 -1.07 -0.04; Mo(s) 0.79 1.53 -0.10; Mo(s) 4.55 -1.06 -0.07; Mo(s) 2.89 -3.56 0.00; Mo(s) 3.55 1.49 -0.04; H(l) 7.66 0.60 2.16; H(l) 4.33 -5.08 1.94; H(l) -3.35 2.35 2.21"}}, "notes": ["In RPBE the reactant lies above the free molecule at this structure, so barriers and rates from that state mean little there."], "doubts": ["Some of these results are doubtful; see the notes after them."], "notes_on_the_results": {"doubts": ["MoH2(EtCp)2* has a ring that lies on the surface, and holds its Mo by only one carbon, so it's well on the way to splitting.", "MoH2(EtCp)2* on the clean face has a ring that lies on the slab, and holds its Mo by only one carbon, so it's well on the way to splitting.", "On PET-MAD 36 of 112 starts of MoH2(EtCp)2* on the clean face broke up, so it may split as it lands. Its state is only the lowest that stayed whole."]}, "run_times": ["a search for a fragment's layers with the learned potential PET-MAD (158 atoms): 1,638 s on 16 vCPUs (AMD EPYC).", "anneals by molecular dynamics, and relaxations with a learned potential, and not DFT (132 atoms): 91 s on one shared H100.", "relaxations with a learned potential, and not DFT (132 atoms): 2 s on one shared H100.", "rev-vdW-DF2 relaxation of a slab in our DFT code, 4 runs (132 atoms): 108 to 165 s each on 16 vCPUs (AMD EPYC).", "rev-vdW-DF2 single point on a slab in our DFT code, with a search for lower electronic states, 2 runs (132 atoms): 95 to 400 s each on 16 vCPUs (AMD EPYC).", "a search for a fragment's poses with the learned potential PET-MAD (135 atoms): 2,221 s on 16 vCPUs (Intel Xeon).", "a search for a step's saddles with the learned potential PET-MAD, 3 runs (135 to 167 atoms): 1,314 to 2,991 s each on 16 vCPUs (AMD EPYC, Intel Xeon).", "a search for a fragment's poses among spectators with the learned potential PET-MAD (167 atoms): 1,945 s on 16 vCPUs (AMD EPYC).", "rev-vdW-DF2 search for a saddle and its ends in our DFT code, with the learned potential PET-MAD choosing the steps, 3 runs (167 atoms): 1,249 to 3,302 s each on 16 vCPUs (AMD EPYC, Intel Xeon).", "a run of our DFT code that needed more memory, 2 runs (132 to 167 atoms): 293 to 400 s each on 16 vCPUs (AMD EPYC).", "rev-vdW-DF2 single point on a slab in our DFT code, with a search for lower electronic states, 2 runs (132 to 167 atoms): 350 to 460 s each on 32 vCPUs (AMD EPYC, Intel Xeon).", "r²SCAN+rVV10 single point on a slab in our DFT code, with a search for lower electronic states, 2 runs (132 to 167 atoms): 574 to 609 s each on 16 vCPUs (AMD EPYC, Intel Xeon).", "optB88-vdW single point on a slab in our DFT code, with a search for lower electronic states, 2 runs (132 to 167 atoms): 124 to 213 s each on 16 vCPUs (AMD EPYC).", "RPBE single point on a slab in our DFT code, with a search for lower electronic states, 2 runs (132 to 167 atoms): 140 to 333 s each on 16 vCPUs (AMD EPYC, Intel Xeon).", "rev-vdW-DF2 force constants of an adsorbate by finite differences in our DFT code, 6 runs (167 atoms): 1,563 to 4,759 s each on 16 vCPUs (AMD EPYC, Intel Xeon)."]}